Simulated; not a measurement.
{"formula": "SrPtSn", "space_group": "Pnma", "property": "orbital make-up of the electronic states", "method": {"name": "r²SCAN, with Löwdin's projections of the states", "program": "our DFT code", "known_error": "In our tests on 61 crystals, our DFT code and VASP agreed within 0.05 eV on a centre and 1 point on a share nine times in ten, but another choice of orbitals often changes a share by 10 to 60% of itself, and typically moves a centre by 0.1 eV, or by 0.3 for an early metal's d and 0.7 for a metal's p."}, "notes": ["Our DFT code projects the states on free atoms' orbitals, made orthogonal by Löwdin's method, and our own script averages over energy, so counts and shares are approximate.", "A shell's centre is the mean energy of the middle 80% of its filled states, over all its element's atoms, and its marks are the means around their 10% and 90% points. Its count includes its share of the bonds, so a formally empty shell has one too.", "Energies are from the Fermi level, and states are counted down to −12 eV, or −17 for Sn 5s and Sn 5p. A shell may have gaps between its marks, so its centre is a mean and needn't be a level. Weight in a distant band can pull a mark far out, and the centre too.", "Densities of states are of both spins, and are converged to about 5%, except beside narrow peaks and in dips. Those at the Fermi level are averaged over about 0.1 eV, so beside a steep edge they take in its tail.", "The rest of the states lies in shells that aren't named, such as most elements' outer s, or in no orbital, as between the atoms. Most metals' empty p shells aren't projected on, so their neighbours' counts and shares take in part of that weight.", "The empty d shell of Sr is projected on for the shares, and not for the counts.", "The d shell of Sr is wide enough to take in part of the neighbours' states, so its weight at the Fermi level can be too high.", "These states are calculated without spin–orbit coupling, which would split Pt 5d and Sn 5p."], "caution": "The crystal's structure or ground state is in some doubt; see the notes after the results.", "structure": {"cell": {"a": 7.699, "b": 4.739, "c": 8.023}, "sites": [["Sr", "4c", 0.0201, 0.25, 0.1826], ["Pt", "4c", 0.2999, 0.25, 0.8939], ["Sn", "4c", 0.1626, 0.25, 0.5755]], "relaxed_in": "r²SCAN", "starting_structure": "a measured one from the Crystallography Open Database"}, "values": {"filled_shells": {"Pt 5d": {"electrons_per_atom": 9.2, "centre_eV": -3.12, "lower_mark_eV": -4.1, "upper_mark_eV": -1.9}, "Sn 5s": {"electrons_per_atom": 1.6, "centre_eV": -7.52, "lower_mark_eV": -9.0, "upper_mark_eV": -2.4}, "Sn 5p": {"electrons_per_atom": 3.1, "centre_eV": -2.73, "lower_mark_eV": -4.9, "upper_mark_eV": -0.4}}, "states_at_the_fermi_level_per_eV_per_atom": 0.39, "mean_states_per_eV_per_atom_in_ranges_from_the_fermi_level": {"−1.5 to 0 eV": 0.5, "−0.3 to 0 eV": 0.42, "0 to 0.3 eV": 0.45, "0 to 1.5 eV": 0.38}, "shares_at_the_fermi_level_percent": {"Sn 5p": 43, "Sr 4d": 25, "Pt 5d": 17, "Sn 5s": 3, "the rest": 12}, "states_at_the_fermi_level_per_eV_per_atom_of_its_element": {"Sr 4d": 0.29, "Pt 5d": 0.2, "Sn 5s": 0.039, "Sn 5p": 0.5}}, "ground_state": {"method": "r²SCAN", "program": "our DFT code", "energy_above_hull_meV_per_atom": 0, "magnetic_order": "none"}, "notes_on_the_results": {"notes": ["Within 1.5 eV of the Fermi level the density of states, per eV and atom and averaged over about 0.1 eV, is highest (0.73) at −0.75 eV. It stays above half of that from −1.33 to +0.88 eV. Within 1.5 eV of the Fermi level it is lowest (0.22) at the upper end of that range.", "The remaining notes are on the crystal's structure and ground state.", "Learned potentials relaxed some other structures of this formula and put them higher, and DFT didn't calculate them, so one may still be lower."]}, "run_times": {"this_property": ["Our DFT code, r²SCAN single point with density of states, 2 runs (12 atoms, 200 k-points, 1,008-point k-mesh for the density of states): 28 to 71 s each on 16 vCPUs.", "Of these, the runs added for the analysis of the shells used 7.5 vCPU-minutes.", "Of these, the runs added for the analysis of the Fermi level used 19 vCPU-minutes."]}}